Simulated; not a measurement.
{"formula": "Cu2Al2TeS3", "space_group": "C2", "property": "electric field gradients and quadrupole couplings", "method": {"name": "r²SCAN", "program": "dft", "known_error": "In our tests on 74 crystals, 83 quadrupole couplings of various elements lay typically 10% from the measured ones, and within 25% four times in five, though small ones can be far off."}, "notes": ["The gradients are for atoms at rest. Vzz is the tensor's principal value of largest size. A coupling is the size of eQVzz/h, for the isotope's tabulated quadrupole moment Q (Stone, IAEA, INDC(NDS)-0833, 2021). A site's number counts its element's sites in the structure's order.", "Spin–orbit coupling is left out, which can move the gradients at and beside Te. In our tests it moved some heavy elements' by next to nothing, and Bi's in Bi₂Se₃ by over half.", "The remaining notes are on the crystal's structure and ground state.", "r²SCAN puts Cu's and Ag's filled d levels too high, so such a compound's gap is typically 0.6 to 1.1 eV too narrow, and can close."], "caution": "Some of these results are doubtful; see the notes after them.", "values": {"sites": {"Cu": {"Vzz_1e21_V_per_m2": 1.68, "asymmetry": 0.33, "Vzz_axis": "at 89° to its shortest bond (to S)", "isotope": "63Cu", "quadrupole_coupling_size_MHz": 8.91, "highest_NQR_line_MHz": 4.54}, "Al": {"Vzz_1e21_V_per_m2": 0.37, "asymmetry": 0.79, "isotope": "27Al", "quadrupole_coupling_size_MHz": 1.3, "highest_NQR_line_MHz": 0.356}, "Te": {"Vzz_1e21_V_per_m2": -16.8, "asymmetry": 0.85}, "S1": {"Vzz_1e21_V_per_m2": 5.05, "asymmetry": 0.41, "isotope": "33S", "quadrupole_coupling_size_MHz": 8.48, "highest_NQR_line_MHz": 4.36}, "S2": {"Vzz_1e21_V_per_m2": -4.89, "asymmetry": 0.57, "isotope": "33S", "quadrupole_coupling_size_MHz": 8.2, "highest_NQR_line_MHz": 4.31}}}, "structure": {"cell": {"a": 12.073, "b": 5.477, "c": 5.485, "beta": 116.09}, "sites": [["Cu", "4c", 0.1373, 0, 0.8612], ["Al", "4c", 0.1321, 0.5441, 0.4006], ["Te", "2a", 0, 0.2658, 0], ["S", "2b", 0, 0.7727, 0.5], ["S", "4c", 0.25, 0.2785, 0.7402]], "relaxed_in": "r²SCAN", "starting_structure": "a calculated one from the Open Quantum Materials Database"}, "ground_state": {"method": "r²SCAN", "program": "dft", "energy_above_hull_meV_per_atom": 46, "magnetic_order": "none"}, "notes_on_the_results": {"notes": ["By Löwdin's projections, Cu's d orbitals hold 9.84 electrons, and dxy + dx²−y² − (dxz + dyz)/2 − dz² is 0.00, with z along the axis of Vzz. These counts move charge from anions to cations, so they compare only between sites with like neighbours, and to about 0.03 electron. A positive imbalance makes Vzz more positive, but uneven p orbitals, which aren't counted, often outweigh it.", "Where the asymmetry is near 1, Vzz's sign and axis say little."]}, "run_times": {"this_property": ["r²SCAN single point with electric field gradients (8 atoms, 245 k-points): 15 s on 4 vCPUs (AMD EPYC).", "r²SCAN single point (8 atoms, 245 k-points): 15 s on 4 vCPUs (AMD EPYC).", "Together these used 2.0 vCPU-minutes."]}}